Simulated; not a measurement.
{"formula": "TiF3", "space_group": "Cmmm", "property": "a calculation that gave no result", "of": {"calculation": "magnetocrystalline anisotropy", "settings": {"functional": "r2SCAN", "self-consistent": false}}, "method": {"name": "magnetocrystalline anisotropy, for the crystal as relaxed in r²SCAN+U (U = 1.4 eV on Ti)", "program": "dft"}, "notes": ["The remaining notes are on the crystal's structure and ground state.", "In our tests on five chlorides and bromides, the gap in r²SCAN with a U was up to 1.5 eV too narrow. We have tested no fluoride, whose gap may be several eV too narrow.", "r²SCAN+U can choose the wrong magnetic order, or give one to a crystal that really has none.", "A U can give moments to a compound with one d electron that really has none, as it does the metal SrVO₃, and VO₂, whose ions really pair.", "With a U, an order of the d orbitals can distort a crystal far more than it really does."], "caution": "The crystal's structure or ground state is in some doubt; see the notes after the results.", "structure": {"cell": {"a": 5.421, "b": 5.709, "c": 3.971}, "sites": [["Ti", "2a", 0, 0, 0], ["F", "2d", 0, 0, 0.5], ["F", "4e", 0.25, 0.25, 0]], "relaxed_in": "r²SCAN+U (U = 1.4 eV on Ti)", "starting_structure": "a calculated one from the Alexandria database"}, "ground_state": {"method": "r²SCAN+U", "program": "dft", "energy_above_hull_meV_per_atom": 19, "magnetic_order": "antiferromagnetic"}, "notes_on_the_results": {"notes": ["The anisotropy is not settled, since second variation couldn't be solved, and self-consistent runs alone aren't made for an order of so low a symmetry. The finest k-mesh has 192 points, with a smearing of 0.1 eV.", "The remaining notes are on the crystal's structure and ground state.", "The crystal's relaxation began in space group R-3m with 4 atoms in the primitive cell, and didn't keep that symmetry.", "The crystal lies 19 meV per atom above another structure of this formula, one from the Materials Project in space group C2/c.", "The pattern of the opposed spins is in doubt, since the order that was lowest in rougher runs seems to lack a change of structure by which the ground state gained."]}, "run_times": {"this_calculation": ["r²SCAN single point with force-theorem magnetic anisotropy, stopped by an error (16 atoms, 40 k-points, spin-polarised): 21 s on 16 vCPUs (AMD EPYC).", "r²SCAN single point (16 atoms, 40 k-points, spin-polarised): 58 s on 4 vCPUs (Intel Xeon).", "r²SCAN single point (16 atoms, 192 k-points, spin-polarised): 38 s on 16 vCPUs (Intel Xeon).", "pymatgen, Ewald sums of magnetic dipoles: 1 s on 4 vCPUs (AMD EPYC).", "Together these used 20 vCPU-minutes."]}}